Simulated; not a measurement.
{"formula": "AgAu2", "space_group": "P-3m1", "property": "Bader charges", "method": {"name": "r²SCAN, with Bader's analysis of the density", "program": "our DFT code", "known_error": "In our tests on over 100 crystals, our DFT code's and VASP's mean charges of an element differed by 0.01 e in the median, and by about 0.3 e at most, in perchlorates, where our DFT code's match a calculation with all the electrons."}, "notes": ["A Bader charge is not an oxidation state: in a salt it's usually smaller, and in an alloy it also counts how the atoms share the space.", "Our own script averages the atoms' charges, and gives any maximum of the density on a bond between two like atoms of a non-metal or metalloid to those atoms.", "Electrons between the atoms, as in an electride, count as an atom's unless the density has a maximum there.", "The values leave out spin–orbit coupling."], "structure": {"cell": {"a": 4.642, "c": 2.824}, "sites": [["Ag", "1a", 0, 0, 0], ["Au", "2d", "1/3", "2/3", 0.3545]], "relaxed_in": "r²SCAN", "starting_structure": "a calculated one from the Alexandria database"}, "values": {"mean_charges_e": {"Ag": 0.26, "Au": -0.13}, "mean_basin_volumes_Å3": {"Ag": 15.7, "Au": 18.5}}, "ground_state": {"method": "r²SCAN", "program": "our DFT code", "energy_above_hull_meV_per_atom": 32, "magnetic_order": "none"}, "notes_on_the_results": {"notes": ["The remaining notes are on the crystal's structure and ground state.", "Another structure of this formula, one from Alexandria in space group Immm, lies 28 meV per atom below the crystal."]}, "run_times": {"this_property": ["Our DFT code, r²SCAN single point with Bader charges (3 atoms, 4,508 k-points): 20 s on 4 vCPUs (Intel Xeon)."]}}